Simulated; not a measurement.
{"material": "amorphous Ho₀.₇Tb₀.₃O₁.₅ on GaN", "family": "amorphous insulators on GaN and silicon carbide", "design": {"channel": "GaN", "host": "Ho", "guest": "Tb", "share": 0.3, "nitrogen": 0}, "what": "one cell of amorphous Ho₀.₇Tb₀.₃O₁.₅", "formula": "Ho28Tb12O60", "method": "Quenched from the melt with the learned potential PET-MAD, which also gave the vibrations, and relaxed with its cell in r²SCAN (our DFT code). The gap with vibrations is from one snapshot, so its difference from the gap at rest is noisy. A gap is at Γ. It passes over one filled level for every 20 anions, and up to as many empty ones that are spread over fewer than ten atoms. The optical permittivity is from r²SCAN in VASP.", "check_against_measurements": {"summary": "Barriers for holes were compared with 18 photoemission values from three groups, mostly of simple oxides on GaN. A change of insulator within one group's values was 0.63 eV off, against 1.03 eV for predicting no change, but among the metal oxides alone it was hardly better than predicting no change. Barriers for electrons failed the same check (1.6 eV off, no better than no change), and oxynitrides, the interface's own dipole and the other properties are unchecked.", "properties": {"barrier for holes": {"bar": "missed, with an error in a change of 0.63 eV, where 0.5 was allowed and predicting no change gives 1.03", "least_change_taken_as_resolved": "0.65 eV"}}, "failed": {"barrier for electrons": "an error in a change of 1.63 eV, against a bar of 0.50 and 1.60 for predicting no change"}}, "known_limit": "Against 12 measured cases on GaN and SiC, ten of this method's conduction edges were within about 0.8 eV, as often high as low. MgO's was about 3 eV too low, and that of an oxide of Al and Ti 1.5 eV too high. So a change in the barrier for electrons between insulators was no better than predicting none. Where our DFT code holds a lanthanide's 4f shell in the core, it uses pslibrary's PAW files with an added f projector. That projector was set by agreement with VASP, so a repeat in VASP isn't wholly independent.", "caveats": ["The learned potential treated Ho as Y. DFT has Ho with its 4f shell in the core, so the edges leave out any 4f levels.", "The learned potential treated Tb as Y. DFT has Tb with its 4f shell in the core, so the edges leave out any 4f levels.", "By our own rule, a cell is partly crystallised if its cations' strongest Bragg peak is over half a perfect crystal's. Glassy ones have 0.15 to 0.4 of it, and some lie between.", "The hybrid's gaps of these glasses can miss those of real films by about 2 eV either way. Silica's is 9.9 eV against a measured 8.9 (Afanas'ev and Stesmans, 2000), and MgO's barriers on GaN are 2.3 eV for holes and 0.1 for electrons, against a measured 1.2 and 2.8 (Supardan and colleagues, 2019)."], "quench_ps": 14.1, "partly_crystallised": false, "density_g_cm3": 8.448, "optical_permittivity_zz": 3.867, "gap_ev": {"r2scan": 4.201, "hse06": 5.175, "dielectric_dependent_pbe0": 5.981, "dielectric_dependent_pbe0_with_vibrations": 5.634}, "cations": {"Ho": {"anions_around": 6.071, "median_bond_angstrom": 2.26}, "Tb": {"anions_around": 6.167, "median_bond_angstrom": 2.295}}, "largest_force_left_ev_angstrom": 0.053, "structure_from_learned_potential": {"lattice_angstrom": [[11.446, 0.0, 0.0], [0.0, 11.446, 0.0], [0.0, 0.0, 11.446]], "sites_fractional": [["O", 0.449, 0.8219, 0.7419], ["Tb", 0.6132, 0.819, 0.8848], ["O", 0.9236, 0.0314, 0.2368], ["O", 0.4238, 0.0873, 0.1784], ["Ho", 0.8071, 0.5379, 0.7844], ["Tb", 0.4295, 0.7045, 0.1658], ["O", 0.9316, 0.985, 0.9963], ["Ho", 0.832, 0.3255, 0.016], ["O", 0.7264, 0.9386, 0.7817], ["O", 0.225, 0.1153, 0.0143], ["Ho", 0.2593, 0.7339, 0.4815], ["O", 0.5703, 0.1431, 0.6239], ["Tb", 0.1481, 0.7546, 0.1985], ["O", 0.0975, 0.288, 0.5114], ["O", 0.9175, 0.4257, 0.4312], ["Ho", 0.2554, 0.9971, 0.3524], ["Ho", 0.2434, 0.1937, 0.5763], ["Ho", 0.0439, 0.3007, 0.3307], ["O", 0.1903, 0.763, 0.6669], ["Ho", 0.5258, 0.9766, 0.2931], ["O", 0.9939, 0.7747, 0.0891], ["O", 0.1406, 0.0272, 0.5231], ["Tb", 0.5165, 0.4565, 0.9422], ["Ho", 0.0888, 0.3665, 0.8591], ["O", 0.1943, 0.8681, 0.8968], ["O", 0.7025, 0.4315, 0.9025], ["O", 0.8468, 0.905, 0.5069], ["O", 0.1977, 0.5412, 0.8041], ["O", 0.0317, 0.5899, 0.2227], ["Tb", 0.7745, 0.1744, 0.2808], ["Tb", 0.9831, 0.982, 0.4107], ["O", 0.1205, 0.8396, 0.3691], ["Ho", 0.602, 0.4318, 0.234], ["O", 0.6828, 0.6868, 0.7552], ["O", 0.5195, 0.548, 0.1082], ["O", 0.9379, 0.6913, 0.7818], ["O", 0.3643, 0.3441, 0.5383], ["O", 0.8541, 0.7691, 0.2825], ["O", 0.9721, 0.2227, 0.925], ["Tb", 0.6995, 0.7556, 0.4], ["Ho", 0.5084, 0.2422, 0.4537], ["Ho", 0.0755, 0.6047, 0.6758], ["Ho", 0.6515, 0.2675, 0.7524], ["O", 0.2487, 0.6525, 0.0552], ["O", 0.6769, 0.0289, 0.1681], ["O", 0.7388, 0.4096, 0.651], ["Tb", 0.5268, 0.6809, 0.6343], ["O", 0.6683, 0.3276, 0.389], ["Ho", 0.8588, 0.0721, 0.8404], ["Ho", 0.3096, 0.2538, 0.1614], ["O", 0.6204, 0.8612, 0.5545], ["O", 0.4463, 0.7938, 0.9905], ["O", 0.8171, 0.1754, 0.6829], ["O", 0.9715, 0.4409, 0.7219], ["O", 0.3627, 0.5895, 0.5633], ["O", 0.1551, 0.1437, 0.2612], ["O", 0.4681, 0.0549, 0.9235], ["Ho", 0.7345, 0.4835, 0.4747], ["Ho", 0.3125, 0.7102, 0.8607], ["O", 0.8827, 0.1564, 0.4451], ["O", 0.3004, 0.6435, 0.3062], ["O", 0.3794, 0.8814, 0.462], ["Ho", 0.3057, 0.4714, 0.3968], ["O", 0.7565, 0.5503, 0.275], ["O", 0.4497, 0.5779, 0.806], ["Tb", 0.5779, 0.148, 0.0483], ["O", 0.4491, 0.2921, 0.0278], ["Ho", 0.0055, 0.824, 0.9119], ["Tb", 0.4594, 0.9723, 0.6169], ["O", 0.4712, 0.3313, 0.7922], ["Tb", 0.8236, 0.9006, 0.1396], ["O", 0.9554, 0.4845, 0.9991], ["O", 0.1231, 0.5871, 0.4906], ["O", 0.6867, 0.2908, 0.1419], ["Ho", 0.9234, 0.3051, 0.5855], ["O", 0.9753, 0.9378, 0.7501], ["O", 0.2222, 0.2935, 0.7467], ["Ho", 0.04, 0.119, 0.091], ["O", 0.3025, 0.8768, 0.1969], ["Ho", 0.1601, 0.9428, 0.7029], ["O", 0.9313, 0.2628, 0.1754], ["O", 0.6348, 0.089, 0.3959], ["O", 0.7188, 0.1862, 0.9167], ["O", 0.5962, 0.609, 0.4689], ["O", 0.8372, 0.6527, 0.5375], ["Ho", 0.3425, 0.1984, 0.8714], ["Ho", 0.8215, 0.8078, 0.6701], ["Ho", 0.3443, 0.4494, 0.7005], ["Ho", 0.963, 0.614, 0.3948], ["O", 0.4326, 0.3563, 0.3009], ["Ho", 0.3354, 0.9589, 0.0238], ["O", 0.1919, 0.3943, 0.2558], ["O", 0.5731, 0.7996, 0.2615], ["O", 0.3085, 0.0654, 0.7136], ["O", 0.2124, 0.3508, 0.0063], ["Tb", 0.8601, 0.6302, 0.1272], ["Ho", 0.1417, 0.4994, 0.0964], ["O", 0.7555, 0.7621, 0.0129], ["Ho", 0.7335, 0.0539, 0.5556], ["O", 0.3755, 0.1095, 0.4486]]}, "structure_after_r2scan": {"lattice_angstrom": [[11.177, -0.28, 0.087], [-0.28, 11.472, -0.377], [0.087, -0.377, 11.495]], "sites_fractional": [["O", 0.4469, 0.8082, 0.7666], ["Tb", 0.6129, 0.7936, 0.8837], ["O", 0.9247, 0.0354, 0.2201], ["O", 0.4283, 0.0963, 0.1631], ["Ho", 0.8036, 0.5412, 0.7832], ["Tb", 0.439, 0.6998, 0.1664], ["O", 0.9335, 0.9857, 0.9812], ["Ho", 0.8403, 0.3243, 0.0129], ["O", 0.7238, 0.927, 0.7896], ["O", 0.2306, 0.1108, 0.0148], ["Ho", 0.2471, 0.7357, 0.4456], ["O", 0.5737, 0.1399, 0.6216], ["Tb", 0.1452, 0.7695, 0.1562], ["O", 0.1046, 0.2939, 0.5194], ["O", 0.9294, 0.4423, 0.4429], ["Ho", 0.2439, 0.0127, 0.3351], ["Ho", 0.2435, 0.1914, 0.5761], ["Ho", 0.0539, 0.295, 0.3399], ["O", 0.1709, 0.7737, 0.7632], ["Ho", 0.5252, 0.9819, 0.2693], ["O", 0.975, 0.77, 0.063], ["O", 0.1287, 0.0346, 0.4986], ["Tb", 0.5209, 0.4574, 0.9466], ["Ho", 0.0907, 0.3804, 0.865], ["O", 0.1959, 0.8482, 0.9869], ["O", 0.7128, 0.4316, 0.907], ["O", 0.828, 0.9046, 0.5034], ["O", 0.2027, 0.5366, 0.8113], ["O", 0.0358, 0.6113, 0.2208], ["Tb", 0.7798, 0.1769, 0.2697], ["Tb", 0.9674, 0.9615, 0.3839], ["O", 0.1257, 0.8482, 0.3381], ["Ho", 0.6119, 0.4294, 0.2404], ["O", 0.6765, 0.6731, 0.7348], ["O", 0.5323, 0.5398, 0.1221], ["O", 0.9319, 0.6919, 0.7737], ["O", 0.3787, 0.3387, 0.5423], ["O", 0.8594, 0.7939, 0.2821], ["O", 0.978, 0.2217, 0.922], ["Tb", 0.6972, 0.7573, 0.3956], ["Ho", 0.5176, 0.2331, 0.4531], ["Ho", 0.0896, 0.6123, 0.6847], ["Ho", 0.6549, 0.2669, 0.7525], ["O", 0.2594, 0.6325, 0.0661], ["O", 0.6734, 0.0295, 0.146], ["O", 0.7388, 0.4059, 0.6475], ["Tb", 0.5057, 0.6844, 0.6257], ["O", 0.6823, 0.3238, 0.3835], ["Ho", 0.8655, 0.0698, 0.8287], ["Ho", 0.3174, 0.2558, 0.1613], ["O", 0.5946, 0.8419, 0.5565], ["O", 0.4526, 0.7983, 0.003], ["O", 0.8242, 0.177, 0.6792], ["O", 0.973, 0.448, 0.7286], ["O", 0.3113, 0.5875, 0.5711], ["O", 0.1599, 0.151, 0.2519], ["O", 0.4605, 0.056, 0.8925], ["Ho", 0.7282, 0.4852, 0.4822], ["Ho", 0.3079, 0.7038, 0.8814], ["O", 0.8851, 0.1605, 0.4365], ["O", 0.325, 0.6293, 0.3108], ["O", 0.3271, 0.8686, 0.5543], ["Ho", 0.3565, 0.4734, 0.4059], ["O", 0.7654, 0.5623, 0.289], ["O", 0.4517, 0.5766, 0.8187], ["Tb", 0.5808, 0.1497, 0.0313], ["O", 0.4517, 0.2905, 0.0225], ["Ho", 0.0248, 0.832, 0.8919], ["Tb", 0.4607, 0.9709, 0.6755], ["O", 0.4716, 0.3284, 0.7928], ["Tb", 0.8194, 0.8952, 0.1195], ["O", 0.9683, 0.4798, 0.0099], ["O", 0.0753, 0.7018, 0.5244], ["O", 0.694, 0.2918, 0.137], ["Ho", 0.9248, 0.3145, 0.5858], ["O", 0.9786, 0.9347, 0.734], ["O", 0.2209, 0.294, 0.7488], ["Ho", 0.0434, 0.1267, 0.0787], ["O", 0.3342, 0.8825, 0.2133], ["Ho", 0.1598, 0.9246, 0.6487], ["O", 0.9441, 0.2727, 0.1749], ["O", 0.6393, 0.0862, 0.3849], ["O", 0.7253, 0.1879, 0.9048], ["O", 0.5526, 0.5602, 0.4519], ["O", 0.8081, 0.6611, 0.5207], ["Ho", 0.3293, 0.1998, 0.8732], ["Ho", 0.8201, 0.8056, 0.6647], ["Ho", 0.3454, 0.4443, 0.7083], ["Ho", 0.9521, 0.6261, 0.3907], ["O", 0.4484, 0.3362, 0.3007], ["Ho", 0.3487, 0.9629, 0.0285], ["O", 0.2067, 0.3965, 0.2757], ["O", 0.5803, 0.8079, 0.2615], ["O", 0.284, 0.0636, 0.7125], ["O", 0.2104, 0.3452, 0.0121], ["Tb", 0.8605, 0.6236, 0.1168], ["Ho", 0.149, 0.4882, 0.126], ["O", 0.7377, 0.7321, 0.0138], ["Ho", 0.7379, 0.0637, 0.5409], ["O", 0.3804, 0.0983, 0.434]]}, "run_times": ["r²SCAN and HSE06 on the channel's crystal in our DFT code (4 atoms): 11 s on 16 vCPUs (Intel Xeon).", "melt, quench and vibrations of the glass with PET-MAD, 6 runs (100 atoms): 1,574 to 2,303 s each on 4 vCPUs (AMD EPYC).", "r²SCAN relaxation of the glass in our DFT code, 6 runs (100 atoms): 156 to 821 s each on 16 vCPUs (Intel Xeon).", "levels of the glass in our DFT code, once with HSE06 and twice with dielectric-dependent PBE0, 6 runs (100 atoms): 279 to 412 s each on 16 vCPUs (Intel Xeon).", "melt and quench of the insulator on the channel with PET-MAD, 10 runs (277 atoms): 1,018 to 1,668 s each on 16 vCPUs (AMD EPYC, Intel Xeon).", "r²SCAN relaxation of the stack in our DFT code, 10 runs (367 atoms): 506 to 713 s each on 16 vCPUs (Intel Xeon)."]}